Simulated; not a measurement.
{"material": "amorphous Ta₀.₆Ba₀.₄O₁.₉ on GaN", "family": "amorphous insulators on GaN and silicon carbide", "design": {"channel": "GaN", "host": "Ta", "guest": "Ba", "share": 0.4, "nitrogen": 0}, "what": "one periodic stack of amorphous Ta₀.₆Ba₀.₄O₁.₉ and GaN(0001), with two interfaces", "formula": "Ba13Ga120Ta20H18N120O72", "method": "Quenched from the melt with the learned potential PET-MAD, and partly relaxed in r²SCAN with the channel's inner planes held. The barriers use this stack's line-up, HSE06 edges for the channel, and dielectric-dependent PBE0 edges for the vibrating glass. The channel is two mirrored halves, whose backs are capped with hydrogen and face each other across a gap.", "check_against_measurements": {"summary": "Barriers for holes were compared with 18 photoemission values from three groups, mostly of simple oxides on GaN. A change of insulator within one group's values was 0.63 eV off, against 1.03 eV for predicting no change, but among the metal oxides alone it was hardly better than predicting no change. Barriers for electrons failed the same check (1.6 eV off, no better than no change), and oxynitrides, the interface's own dipole and the other properties are unchecked.", "properties": {"barrier for holes": {"bar": "missed, with an error in a change of 0.63 eV, where 0.5 was allowed and predicting no change gives 1.03", "least_change_taken_as_resolved": "0.65 eV"}}, "failed": {"barrier for electrons": "an error in a change of 1.63 eV, against a bar of 0.50 and 1.60 for predicting no change"}}, "known_limit": "Against 12 measured cases on GaN and SiC, ten of this method's conduction edges were within about 0.8 eV, as often high as low. MgO's was about 3 eV too low, and that of an oxide of Al and Ti 1.5 eV too high. So a change in the barrier for electrons between insulators was no better than predicting none.", "caveats": ["By our own rule, a cell is partly crystallised if its cations' strongest Bragg peak is over half a perfect crystal's. Glassy ones have 0.15 to 0.4 of it, and some lie between.", "The hybrid's gaps of these glasses can miss those of real films by about 2 eV either way. Silica's is 9.9 eV against a measured 8.9 (Afanas'ev and Stesmans, 2000), and MgO's barriers on GaN are 2.3 eV for holes and 0.1 for electrons, against a measured 1.2 and 2.8 (Supardan and colleagues, 2019)."], "against_photoemission": "This very pair wasn't compared. In the check's Ta₂O₅ on GaN, the insulator's conduction edge over the channel's valence edge is 0.78 eV above one group's measured value, and the barrier for holes is 0.44 eV above one group's measured value. This design may miss by another amount.", "quench_ps": 13.8, "partly_crystallised": false, "strongest_bragg_peak_of_the_cations": 0.306, "barriers_ev": {"electrons": 2.212, "holes": 1.049}, "r2scan_gap_at_one_k_point_ev": 2.316, "largest_force_left_ev_angstrom": 0.698, "structure_from_learned_potential": {"lattice_angstrom": [[9.567, 5.524, 0.0], [-9.567, 5.524, 0.0], [0.0, 0.0, 48.83]], "sites_fractional": [["Ga", 0.0069, 0.5039, 0.5755], ["Ga", 0.1634, 0.8367, 0.5771], ["Ga", 0.9961, 0.9967, 0.5761], ["Ga", 0.171, 0.3371, 0.5769], ["Ga", 0.3366, 0.6674, 0.5703], ["Ga", 0.3375, 0.1711, 0.5754], ["Ga", 0.5014, 0.5032, 0.5728], ["Ga", 0.6666, 0.8322, 0.5732], ["Ga", 0.4976, 0.9987, 0.5743], ["Ga", 0.6675, 0.3316, 0.5729], ["Ga", 0.8308, 0.6622, 0.5725], ["Ga", 0.8318, 0.1606, 0.5756], ["N", 0.1684, 0.6726, 0.5619], ["N", 0.331, 0.001, 0.5627], ["N", 0.1655, 0.1665, 0.5639], ["N", 0.3326, 0.4969, 0.5601], ["N", 0.5027, 0.8364, 0.5599], ["N", 0.5014, 0.335, 0.5603], ["N", 0.6677, 0.6677, 0.5603], ["N", 0.8339, 0.9983, 0.5611], ["N", 0.6668, 0.1628, 0.5617], ["N", 0.8382, 0.4978, 0.5613], ["N", 0.9983, 0.833, 0.5615], ["N", 0.0004, 0.3321, 0.5634], ["Ga", 0.1659, 0.668, 0.5216], ["Ga", 0.3325, 0.9998, 0.5221], ["Ga", 0.1663, 0.1667, 0.5226], ["Ga", 0.3328, 0.4983, 0.5207], ["Ga", 0.5011, 0.8345, 0.5206], ["Ga", 0.4998, 0.3331, 0.521], ["Ga", 0.6668, 0.667, 0.5207], ["Ga", 0.8339, 1.0, 0.5214], ["Ga", 0.6669, 0.1656, 0.5216], ["Ga", 0.8344, 0.4995, 0.5213], ["Ga", 0.0004, 0.8341, 0.5217], ["Ga", 0.0002, 0.3331, 0.5224], ["N", 0.0, 0.5, 0.5083], ["N", 0.1667, 0.8333, 0.5083], ["N", 0.0, 0.0, 0.5083], ["N", 0.1667, 0.3333, 0.5083], ["N", 0.3333, 0.6667, 0.5083], ["N", 0.3333, 0.1667, 0.5083], ["N", 0.5, 0.5, 0.5083], ["N", 0.6667, 0.8333, 0.5083], ["N", 0.5, 0.0, 0.5083], ["N", 0.6667, 0.3333, 0.5083], ["N", 0.8333, 0.6667, 0.5083], ["N", 0.8333, 0.1667, 0.5083], ["Ga", 0.0, 0.5, 0.4682], ["Ga", 0.1667, 0.8333, 0.4682], ["Ga", 0.0, 0.0, 0.4682], ["Ga", 0.1667, 0.3333, 0.4682], ["Ga", 0.3333, 0.6667, 0.4682], ["Ga", 0.3333, 0.1667, 0.4682], ["Ga", 0.5, 0.5, 0.4682], ["Ga", 0.6667, 0.8333, 0.4682], ["Ga", 0.5, 0.0, 0.4682], ["Ga", 0.6667, 0.3333, 0.4682], ["Ga", 0.8333, 0.6667, 0.4682], ["Ga", 0.8333, 0.1667, 0.4682], ["N", 0.1667, 0.6667, 0.4551], ["N", 0.3333, 1.0, 0.4551], ["N", 0.1667, 0.1667, 0.4551], ["N", 0.3333, 0.5, 0.4551], ["N", 0.5, 0.8333, 0.4551], ["N", 0.5, 0.3333, 0.4551], ["N", 0.6667, 0.6667, 0.4551], ["N", 0.8333, 1.0, 0.4551], ["N", 0.6667, 0.1667, 0.4551], ["N", 0.8333, 0.5, 0.4551], ["N", 0.0, 0.8333, 0.4551], ["N", 1.0, 0.3333, 0.4551], ["Ga", 0.1667, 0.6667, 0.415], ["Ga", 0.3333, 1.0, 0.415], ["Ga", 0.1667, 0.1667, 0.415], ["Ga", 0.3333, 0.5, 0.415], ["Ga", 0.5, 0.8333, 0.415], ["Ga", 0.5, 0.3333, 0.415], ["Ga", 0.6667, 0.6667, 0.415], ["Ga", 0.8333, 1.0, 0.415], ["Ga", 0.6667, 0.1667, 0.415], ["Ga", 0.8333, 0.5, 0.415], ["Ga", 0.0, 0.8333, 0.415], ["Ga", 1.0, 0.3333, 0.415], ["N", 0.0, 0.5, 0.4019], ["N", 0.1667, 0.8333, 0.4019], ["N", 0.0, 0.0, 0.4019], ["N", 0.1667, 0.3333, 0.4019], ["N", 0.3333, 0.6667, 0.4019], ["N", 0.3333, 0.1667, 0.4019], ["N", 0.5, 0.5, 0.4019], ["N", 0.6667, 0.8333, 0.4019], ["N", 0.5, 0.0, 0.4019], ["N", 0.6667, 0.3333, 0.4019], ["N", 0.8333, 0.6667, 0.4019], ["N", 0.8333, 0.1667, 0.4019], ["Ga", 0.0, 0.5, 0.3618], ["Ga", 0.1667, 0.8333, 0.3618], ["Ga", 0.0, 0.0, 0.3618], ["Ga", 0.1667, 0.3333, 0.3618], ["Ga", 0.3333, 0.6667, 0.3618], ["Ga", 0.3333, 0.1667, 0.3618], ["Ga", 0.5, 0.5, 0.3618], ["Ga", 0.6667, 0.8333, 0.3618], ["Ga", 0.5, 0.0, 0.3618], ["Ga", 0.6667, 0.3333, 0.3618], ["Ga", 0.8333, 0.6667, 0.3618], ["Ga", 0.8333, 0.1667, 0.3618], ["N", 0.1667, 0.6667, 0.3487], ["N", 0.3333, 1.0, 0.3487], ["N", 0.1667, 0.1667, 0.3487], ["N", 0.3333, 0.5, 0.3487], ["N", 0.5, 0.8333, 0.3487], ["N", 0.5, 0.3333, 0.3487], ["N", 0.6667, 0.6667, 0.3487], ["N", 0.8333, 1.0, 0.3487], ["N", 0.6667, 0.1667, 0.3487], ["N", 0.8333, 0.5, 0.3487], ["N", 0.0, 0.8333, 0.3487], ["N", 1.0, 0.3333, 0.3487], ["H", 0.3333, 1.0, 0.3278], ["H", 0.1667, 0.1667, 0.3278], ["H", 0.3333, 0.5, 0.3278], ["H", 0.5, 0.8333, 0.3278], ["H", 0.6667, 0.6667, 0.3278], ["H", 0.6667, 0.1667, 0.3278], ["H", 0.8333, 0.5, 0.3278], ["H", 0.0, 0.8333, 0.3278], ["H", 1.0, 0.3333, 0.3278], ["Ga", 0.0, 0.5055, 0.0087], ["Ga", 0.1679, 0.8361, 0.999], ["Ga", 0.9997, 0.9997, 0.9978], ["Ga", 0.1432, 0.3201, 0.9994], ["Ga", 0.3307, 0.6651, 0.9986], ["Ga", 0.3299, 0.1637, 0.9992], ["Ga", 0.4984, 0.4971, 0.9994], ["Ga", 0.6698, 0.834, 0.9992], ["Ga", 0.5038, 0.9991, 0.9989], ["Ga", 0.6678, 0.3335, 0.9986], ["Ga", 0.8335, 0.6705, 0.9999], ["Ga", 0.8541, 0.1756, 0.0003], ["N", 0.1688, 0.671, 0.0138], ["N", 0.3375, 0.0005, 0.0129], ["N", 0.163, 0.1656, 0.0128], ["N", 0.3239, 0.4915, 0.01], ["N", 0.5003, 0.8302, 0.0123], ["N", 0.4993, 0.3301, 0.0123], ["N", 0.6637, 0.6644, 0.0133], ["N", 0.8362, 0.0016, 0.0131], ["N", 0.6754, 0.1681, 0.0103], ["N", 0.8308, 0.5022, 0.0135], ["N", 0.0011, 0.8342, 0.0127], ["N", 1.0, 0.3427, 0.0177], ["Ga", 0.1694, 0.6697, 0.054], ["Ga", 0.3342, 0.0004, 0.0527], ["Ga", 0.1659, 0.1659, 0.0527], ["Ga", 0.3317, 0.4985, 0.0519], ["Ga", 0.5007, 0.8332, 0.0525], ["Ga", 0.4993, 0.3325, 0.0526], ["Ga", 0.6661, 0.6667, 0.053], ["Ga", 0.8341, 0.9997, 0.0528], ["Ga", 0.6681, 0.1668, 0.052], ["Ga", 0.8308, 0.5002, 0.054], ["Ga", 0.0005, 0.8341, 0.0526], ["Ga", 0.0002, 0.3329, 0.056], ["N", 0.0, 0.5, 0.0663], ["N", 0.1667, 0.8333, 0.0663], ["N", 0.0, 0.0, 0.0663], ["N", 0.1667, 0.3333, 0.0663], ["N", 0.3333, 0.6667, 0.0663], ["N", 0.3333, 0.1667, 0.0663], ["N", 0.5, 0.5, 0.0663], ["N", 0.6667, 0.8333, 0.0663], ["N", 0.5, 0.0, 0.0663], ["N", 0.6667, 0.3333, 0.0663], ["N", 0.8333, 0.6667, 0.0663], ["N", 0.8333, 0.1667, 0.0663], ["Ga", 0.0, 0.5, 0.1064], ["Ga", 0.1667, 0.8333, 0.1064], ["Ga", 0.0, 0.0, 0.1064], ["Ga", 0.1667, 0.3333, 0.1064], ["Ga", 0.3333, 0.6667, 0.1064], ["Ga", 0.3333, 0.1667, 0.1064], ["Ga", 0.5, 0.5, 0.1064], ["Ga", 0.6667, 0.8333, 0.1064], ["Ga", 0.5, 0.0, 0.1064], ["Ga", 0.6667, 0.3333, 0.1064], ["Ga", 0.8333, 0.6667, 0.1064], ["Ga", 0.8333, 0.1667, 0.1064], ["N", 0.1667, 0.6667, 0.1195], ["N", 0.3333, 1.0, 0.1195], ["N", 0.1667, 0.1667, 0.1195], ["N", 0.3333, 0.5, 0.1195], ["N", 0.5, 0.8333, 0.1195], ["N", 0.5, 0.3333, 0.1195], ["N", 0.6667, 0.6667, 0.1195], ["N", 0.8333, 1.0, 0.1195], ["N", 0.6667, 0.1667, 0.1195], ["N", 0.8333, 0.5, 0.1195], ["N", 0.0, 0.8333, 0.1195], ["N", 1.0, 0.3333, 0.1195], ["Ga", 0.1667, 0.6667, 0.1596], ["Ga", 0.3333, 1.0, 0.1596], ["Ga", 0.1667, 0.1667, 0.1596], ["Ga", 0.3333, 0.5, 0.1596], ["Ga", 0.5, 0.8333, 0.1596], ["Ga", 0.5, 0.3333, 0.1596], ["Ga", 0.6667, 0.6667, 0.1596], ["Ga", 0.8333, 1.0, 0.1596], ["Ga", 0.6667, 0.1667, 0.1596], ["Ga", 0.8333, 0.5, 0.1596], ["Ga", 0.0, 0.8333, 0.1596], ["Ga", 1.0, 0.3333, 0.1596], ["N", 0.0, 0.5, 0.1727], ["N", 0.1667, 0.8333, 0.1727], ["N", 0.0, 0.0, 0.1727], ["N", 0.1667, 0.3333, 0.1727], ["N", 0.3333, 0.6667, 0.1727], ["N", 0.3333, 0.1667, 0.1727], ["N", 0.5, 0.5, 0.1727], ["N", 0.6667, 0.8333, 0.1727], ["N", 0.5, 0.0, 0.1727], ["N", 0.6667, 0.3333, 0.1727], ["N", 0.8333, 0.6667, 0.1727], ["N", 0.8333, 0.1667, 0.1727], ["Ga", 0.0, 0.5, 0.2128], ["Ga", 0.1667, 0.8333, 0.2128], ["Ga", 0.0, 0.0, 0.2128], ["Ga", 0.1667, 0.3333, 0.2128], ["Ga", 0.3333, 0.6667, 0.2128], ["Ga", 0.3333, 0.1667, 0.2128], ["Ga", 0.5, 0.5, 0.2128], ["Ga", 0.6667, 0.8333, 0.2128], ["Ga", 0.5, 0.0, 0.2128], ["Ga", 0.6667, 0.3333, 0.2128], ["Ga", 0.8333, 0.6667, 0.2128], ["Ga", 0.8333, 0.1667, 0.2128], ["N", 0.1667, 0.6667, 0.2259], ["N", 0.3333, 1.0, 0.2259], ["N", 0.1667, 0.1667, 0.2259], ["N", 0.3333, 0.5, 0.2259], ["N", 0.5, 0.8333, 0.2259], ["N", 0.5, 0.3333, 0.2259], ["N", 0.6667, 0.6667, 0.2259], ["N", 0.8333, 1.0, 0.2259], ["N", 0.6667, 0.1667, 0.2259], ["N", 0.8333, 0.5, 0.2259], ["N", 0.0, 0.8333, 0.2259], ["N", 1.0, 0.3333, 0.2259], ["H", 0.3333, 1.0, 0.2467], ["H", 0.1667, 0.1667, 0.2467], ["H", 0.3333, 0.5, 0.2467], ["H", 0.5, 0.8333, 0.2467], ["H", 0.6667, 0.6667, 0.2467], ["H", 0.6667, 0.1667, 0.2467], ["H", 0.8333, 0.5, 0.2467], ["H", 0.0, 0.8333, 0.2467], ["H", 1.0, 0.3333, 0.2467], ["O", 0.337, 0.5146, 0.8678], ["O", 0.8267, 0.0541, 0.8426], ["O", 0.8244, 0.639, 0.6101], ["O", 0.1634, 0.6511, 0.8494], ["O", 0.934, 0.1222, 0.6641], ["O", 0.6866, 0.4322, 0.8564], ["O", 0.9993, 0.9746, 0.9602], ["O", 0.9668, 0.6809, 0.6631], ["O", 0.6508, 0.8302, 0.6113], ["Ta", 0.2703, 0.1592, 0.7358], ["O", 0.2428, 0.4913, 0.7387], ["Ta", 0.4024, 0.5227, 0.7549], ["O", 0.6278, 0.7718, 0.8434], ["O", 0.3448, 0.2162, 0.8338], ["O", 0.9633, 0.9694, 0.614], ["Ta", 0.6271, 0.3349, 0.7512], ["Ta", 0.0364, 0.9548, 0.7685], ["O", 0.5764, 0.6691, 0.7393], ["Ta", 0.1714, 0.0188, 0.9346], ["O", 0.4221, 0.9964, 0.8199], ["O", 0.2918, 0.1371, 0.963], ["Ba", 0.514, 0.5102, 0.8328], ["O", 0.7799, 0.6853, 0.8125], ["O", 0.8617, 0.8476, 0.7522], ["Ta", 0.4913, 0.8251, 0.6303], ["Ba", 0.1964, 0.1177, 0.6561], ["O", 0.9955, 0.2399, 0.9716], ["Ba", 0.0106, 0.258, 0.7149], ["O", 0.1038, 0.1469, 0.7548], ["Ba", 0.5867, 0.9257, 0.8767], ["Ta", 0.824, 0.9908, 0.6393], ["O", 0.4044, 0.3516, 0.756], ["Ba", 0.2879, 0.7494, 0.7969], ["O", 0.6659, 0.4041, 0.6584], ["O", 0.0757, 0.4236, 0.8957], ["Ta", 0.1601, 0.4902, 0.8617], ["O", 0.1786, 0.8326, 0.9617], ["Ta", 0.5483, 0.2759, 0.6875], ["Ta", 0.8307, 0.8541, 0.9342], ["O", 0.4248, 0.3375, 0.662], ["Ta", 0.3975, 0.1376, 0.8068], ["O", 0.3624, 0.6622, 0.6072], ["O", 0.6921, 0.3689, 0.9615], ["Ba", 0.3539, 0.5144, 0.9222], ["O", 0.5237, 0.5107, 0.6104], ["Ta", 0.3426, 0.8446, 0.9414], ["Ba", 0.9625, 0.6939, 0.8759], ["Ba", 0.8402, 0.3281, 0.6472], ["O", 0.0488, 0.7805, 0.7793], ["O", 0.1965, 0.3757, 0.6146], ["Ta", 0.6541, 0.3507, 0.8899], ["O", 0.9301, 0.8771, 0.8528], ["O", 0.3922, 0.7737, 0.9116], ["O", 0.8226, 0.663, 0.9622], ["O", 0.9164, 0.5063, 0.806], ["O", 0.1259, 0.8439, 0.6143], ["O", 0.1059, 0.4351, 0.665], ["Ta", 0.9512, 0.7708, 0.6338], ["O", 0.1839, 0.1562, 0.9122], ["O", 0.8253, 0.1257, 0.6129], ["O", 0.1533, 0.9655, 0.7323], ["O", 0.6377, 0.9298, 0.657], ["O", 0.4975, 0.9785, 0.9608], ["Ta", 0.8745, 0.6272, 0.7899], ["O", 0.8493, 0.8403, 0.6564], ["Ta", 0.6619, 0.8619, 0.756], ["O", 0.6767, 0.2164, 0.69], ["O", 0.7258, 0.9257, 0.7917], ["O", 0.8117, 0.9798, 0.9124], ["O", 0.5318, 0.3838, 0.9118], ["Ba", 0.8729, 0.2386, 0.9257], ["O", 0.9861, 0.9876, 0.8024], ["O", 0.0738, 0.3476, 0.8362], ["O", 0.4011, 0.0974, 0.6788], ["Ba", 0.8466, 0.2344, 0.8069], ["Ba", 0.8043, 0.6888, 0.7055], ["O", 0.6542, 0.3209, 0.6099], ["O", 0.7067, 0.6728, 0.9175], ["O", 0.7561, 0.2836, 0.7503], ["O", 0.6578, 0.1853, 0.8902], ["O", 0.3976, 0.5764, 0.7902], ["Ta", 0.8036, 0.8865, 0.8283], ["O", 0.3099, 0.6726, 0.9615], ["O", 0.053, 0.5242, 0.6136], ["O", 0.9985, 0.8648, 0.9163], ["Ta", 0.5253, 0.366, 0.6288], ["O", 0.4688, 0.9577, 0.612], ["O", 0.8045, 0.4751, 0.9117], ["Ta", 0.6756, 0.5108, 0.9416], ["O", 0.7093, 0.8466, 0.9629], ["O", 0.5661, 0.2768, 0.7897], ["Ba", 0.0997, 0.1359, 0.8617], ["O", 0.5222, 0.4995, 0.9616], ["O", 0.3655, 0.2056, 0.6127], ["Ba", 0.5007, 0.957, 0.7054], ["O", 0.2914, 0.958, 0.9179], ["O", 0.261, 0.0617, 0.7797], ["O", 0.7517, 0.5342, 0.7607], ["O", 0.4873, 0.8479, 0.7564], ["O", 0.234, 0.2273, 0.7053], ["O", 0.6285, 0.4253, 0.7158], ["Ta", 0.1982, 0.5252, 0.6342], ["O", 0.4633, 0.1771, 0.7314], ["O", 0.3458, 0.7042, 0.6549], ["O", 0.7418, 0.9946, 0.7294]]}, "structure_after_r2scan": {"lattice_angstrom": [[9.567, 5.524, 0.0], [-9.567, 5.524, 0.0], [0.0, 0.0, 48.83]], "sites_fractional": [["Ga", 0.01, 0.5047, 0.5757], ["Ga", 0.1656, 0.8372, 0.5769], ["Ga", 0.998, 0.9964, 0.5762], ["Ga", 0.1729, 0.3374, 0.577], ["Ga", 0.3385, 0.6681, 0.5704], ["Ga", 0.3397, 0.1714, 0.5756], ["Ga", 0.5029, 0.5032, 0.5733], ["Ga", 0.6683, 0.8323, 0.5734], ["Ga", 0.4992, 0.9982, 0.5748], ["Ga", 0.6697, 0.3311, 0.5728], ["Ga", 0.8326, 0.6618, 0.5732], ["Ga", 0.8343, 0.1604, 0.5758], ["N", 0.1705, 0.6732, 0.5618], ["N", 0.3335, 0.0013, 0.5627], ["N", 0.1675, 0.1666, 0.564], ["N", 0.3347, 0.4974, 0.5602], ["N", 0.505, 0.837, 0.5599], ["N", 0.5036, 0.3355, 0.5605], ["N", 0.6695, 0.6674, 0.5606], ["N", 0.8358, 0.998, 0.5611], ["N", 0.6685, 0.162, 0.5618], ["N", 0.8404, 0.4981, 0.5615], ["N", 0.9994, 0.8325, 0.5615], ["N", 0.0025, 0.3326, 0.5634], ["Ga", 0.1661, 0.6681, 0.5216], ["Ga", 0.333, 0.9999, 0.5222], ["Ga", 0.1666, 0.1668, 0.5227], ["Ga", 0.3331, 0.4983, 0.5209], ["Ga", 0.5015, 0.8348, 0.5207], ["Ga", 0.5, 0.3334, 0.5211], ["Ga", 0.667, 0.6669, 0.521], ["Ga", 0.8341, 1.0, 0.5215], ["Ga", 0.667, 0.1654, 0.5217], ["Ga", 0.8348, 0.4998, 0.5215], ["Ga", 0.0003, 0.8339, 0.5218], ["Ga", 0.0005, 0.3332, 0.5225], ["N", 0.0, 0.5, 0.5083], ["N", 0.1667, 0.8333, 0.5083], ["N", 0.0, 0.0, 0.5083], ["N", 0.1667, 0.3333, 0.5083], ["N", 0.3333, 0.6667, 0.5083], ["N", 0.3333, 0.1667, 0.5083], ["N", 0.5, 0.5, 0.5083], ["N", 0.6667, 0.8333, 0.5083], ["N", 0.5, 0.0, 0.5083], ["N", 0.6667, 0.3333, 0.5083], ["N", 0.8333, 0.6667, 0.5083], ["N", 0.8333, 0.1667, 0.5083], ["Ga", 0.0, 0.5, 0.4682], ["Ga", 0.1667, 0.8333, 0.4682], ["Ga", 0.0, 0.0, 0.4682], ["Ga", 0.1667, 0.3333, 0.4682], ["Ga", 0.3333, 0.6667, 0.4682], ["Ga", 0.3333, 0.1667, 0.4682], ["Ga", 0.5, 0.5, 0.4682], ["Ga", 0.6667, 0.8333, 0.4682], ["Ga", 0.5, 0.0, 0.4682], ["Ga", 0.6667, 0.3333, 0.4682], ["Ga", 0.8333, 0.6667, 0.4682], ["Ga", 0.8333, 0.1667, 0.4682], ["N", 0.1667, 0.6667, 0.4551], ["N", 0.3333, 1.0, 0.4551], ["N", 0.1667, 0.1667, 0.4551], ["N", 0.3333, 0.5, 0.4551], ["N", 0.5, 0.8333, 0.4551], ["N", 0.5, 0.3333, 0.4551], ["N", 0.6667, 0.6667, 0.4551], ["N", 0.8333, 1.0, 0.4551], ["N", 0.6667, 0.1667, 0.4551], ["N", 0.8333, 0.5, 0.4551], ["N", 0.0, 0.8333, 0.4551], ["N", 1.0, 0.3333, 0.4551], ["Ga", 0.1667, 0.6667, 0.415], ["Ga", 0.3333, 1.0, 0.415], ["Ga", 0.1667, 0.1667, 0.415], ["Ga", 0.3333, 0.5, 0.415], ["Ga", 0.5, 0.8333, 0.415], ["Ga", 0.5, 0.3333, 0.415], ["Ga", 0.6667, 0.6667, 0.415], ["Ga", 0.8333, 1.0, 0.415], ["Ga", 0.6667, 0.1667, 0.415], ["Ga", 0.8333, 0.5, 0.415], ["Ga", 0.0, 0.8333, 0.415], ["Ga", 1.0, 0.3333, 0.415], ["N", 0.0, 0.5, 0.4019], ["N", 0.1667, 0.8333, 0.4019], ["N", 0.0, 0.0, 0.4019], ["N", 0.1667, 0.3333, 0.4019], ["N", 0.3333, 0.6667, 0.4019], ["N", 0.3333, 0.1667, 0.4019], ["N", 0.5, 0.5, 0.4019], ["N", 0.6667, 0.8333, 0.4019], ["N", 0.5, 0.0, 0.4019], ["N", 0.6667, 0.3333, 0.4019], ["N", 0.8333, 0.6667, 0.4019], ["N", 0.8333, 0.1667, 0.4019], ["Ga", 0.0, 0.5, 0.3618], ["Ga", 0.1667, 0.8333, 0.3618], ["Ga", 0.0, 0.0, 0.3618], ["Ga", 0.1667, 0.3333, 0.3618], ["Ga", 0.3333, 0.6667, 0.3618], ["Ga", 0.3333, 0.1667, 0.3618], ["Ga", 0.5, 0.5, 0.3618], ["Ga", 0.6667, 0.8333, 0.3618], ["Ga", 0.5, 0.0, 0.3618], ["Ga", 0.6667, 0.3333, 0.3618], ["Ga", 0.8333, 0.6667, 0.3618], ["Ga", 0.8333, 0.1667, 0.3618], ["N", 0.1667, 0.6667, 0.3487], ["N", 0.3333, 1.0, 0.3487], ["N", 0.1667, 0.1667, 0.3487], ["N", 0.3333, 0.5, 0.3487], ["N", 0.5, 0.8333, 0.3487], ["N", 0.5, 0.3333, 0.3487], ["N", 0.6667, 0.6667, 0.3487], ["N", 0.8333, 1.0, 0.3487], ["N", 0.6667, 0.1667, 0.3487], ["N", 0.8333, 0.5, 0.3487], ["N", 0.0, 0.8333, 0.3487], ["N", 1.0, 0.3333, 0.3487], ["H", 0.3333, 1.0, 0.3278], ["H", 0.1667, 0.1667, 0.3278], ["H", 0.3333, 0.5, 0.3278], ["H", 0.5, 0.8333, 0.3278], ["H", 0.6667, 0.6667, 0.3278], ["H", 0.6667, 0.1667, 0.3278], ["H", 0.8333, 0.5, 0.3278], ["H", 0.0, 0.8333, 0.3278], ["H", 1.0, 0.3333, 0.3278], ["Ga", 0.9979, 0.5047, 0.0081], ["Ga", 0.1649, 0.8357, 0.9991], ["Ga", 0.9961, 0.999, 0.9982], ["Ga", 0.1423, 0.3207, 0.9992], ["Ga", 0.3297, 0.6681, 0.9982], ["Ga", 0.3251, 0.1627, 0.9986], ["Ga", 0.4962, 0.4958, 0.9993], ["Ga", 0.6661, 0.833, 0.9997], ["Ga", 0.5008, 0.0006, 0.9993], ["Ga", 0.6644, 0.3316, 1.0], ["Ga", 0.83, 0.669, 0.9999], ["Ga", 0.852, 0.1759, 0.9996], ["N", 0.1667, 0.6707, 0.0135], ["N", 0.334, 0.0009, 0.0129], ["N", 0.16, 0.1652, 0.0129], ["N", 0.3231, 0.4938, 0.0098], ["N", 0.4981, 0.8319, 0.0124], ["N", 0.4948, 0.3281, 0.0126], ["N", 0.6611, 0.6635, 0.0134], ["N", 0.833, 0.0014, 0.0129], ["N", 0.6737, 0.1672, 0.011], ["N", 0.8292, 0.502, 0.0137], ["N", 0.9979, 0.8333, 0.0127], ["N", 0.998, 0.3422, 0.0174], ["Ga", 0.169, 0.6695, 0.0538], ["Ga", 0.3337, 0.0007, 0.0526], ["Ga", 0.1656, 0.166, 0.0526], ["Ga", 0.3313, 0.4988, 0.0516], ["Ga", 0.5003, 0.8334, 0.0525], ["Ga", 0.4982, 0.3321, 0.0526], ["Ga", 0.6657, 0.6664, 0.0529], ["Ga", 0.8337, 1.0, 0.0527], ["Ga", 0.6681, 0.1663, 0.0521], ["Ga", 0.831, 0.5005, 0.054], ["Ga", 1.0, 0.8339, 0.0526], ["Ga", 1.0, 0.3329, 0.0557], ["N", 0.0, 0.5, 0.0663], ["N", 0.1667, 0.8333, 0.0663], ["N", 0.0, 0.0, 0.0663], ["N", 0.1667, 0.3333, 0.0663], ["N", 0.3333, 0.6667, 0.0663], ["N", 0.3333, 0.1667, 0.0663], ["N", 0.5, 0.5, 0.0663], ["N", 0.6667, 0.8333, 0.0663], ["N", 0.5, 0.0, 0.0663], ["N", 0.6667, 0.3333, 0.0663], ["N", 0.8333, 0.6667, 0.0663], ["N", 0.8333, 0.1667, 0.0663], ["Ga", 0.0, 0.5, 0.1064], ["Ga", 0.1667, 0.8333, 0.1064], ["Ga", 0.0, 0.0, 0.1064], ["Ga", 0.1667, 0.3333, 0.1064], ["Ga", 0.3333, 0.6667, 0.1064], ["Ga", 0.3333, 0.1667, 0.1064], ["Ga", 0.5, 0.5, 0.1064], ["Ga", 0.6667, 0.8333, 0.1064], ["Ga", 0.5, 0.0, 0.1064], ["Ga", 0.6667, 0.3333, 0.1064], ["Ga", 0.8333, 0.6667, 0.1064], ["Ga", 0.8333, 0.1667, 0.1064], ["N", 0.1667, 0.6667, 0.1195], ["N", 0.3333, 1.0, 0.1195], ["N", 0.1667, 0.1667, 0.1195], ["N", 0.3333, 0.5, 0.1195], ["N", 0.5, 0.8333, 0.1195], ["N", 0.5, 0.3333, 0.1195], ["N", 0.6667, 0.6667, 0.1195], ["N", 0.8333, 1.0, 0.1195], ["N", 0.6667, 0.1667, 0.1195], ["N", 0.8333, 0.5, 0.1195], ["N", 0.0, 0.8333, 0.1195], ["N", 1.0, 0.3333, 0.1195], ["Ga", 0.1667, 0.6667, 0.1596], ["Ga", 0.3333, 1.0, 0.1596], ["Ga", 0.1667, 0.1667, 0.1596], ["Ga", 0.3333, 0.5, 0.1596], ["Ga", 0.5, 0.8333, 0.1596], ["Ga", 0.5, 0.3333, 0.1596], ["Ga", 0.6667, 0.6667, 0.1596], ["Ga", 0.8333, 1.0, 0.1596], ["Ga", 0.6667, 0.1667, 0.1596], ["Ga", 0.8333, 0.5, 0.1596], ["Ga", 0.0, 0.8333, 0.1596], ["Ga", 1.0, 0.3333, 0.1596], ["N", 0.0, 0.5, 0.1727], ["N", 0.1667, 0.8333, 0.1727], ["N", 0.0, 0.0, 0.1727], ["N", 0.1667, 0.3333, 0.1727], ["N", 0.3333, 0.6667, 0.1727], ["N", 0.3333, 0.1667, 0.1727], ["N", 0.5, 0.5, 0.1727], ["N", 0.6667, 0.8333, 0.1727], ["N", 0.5, 0.0, 0.1727], ["N", 0.6667, 0.3333, 0.1727], ["N", 0.8333, 0.6667, 0.1727], ["N", 0.8333, 0.1667, 0.1727], ["Ga", 0.0, 0.5, 0.2128], ["Ga", 0.1667, 0.8333, 0.2128], ["Ga", 0.0, 0.0, 0.2128], ["Ga", 0.1667, 0.3333, 0.2128], ["Ga", 0.3333, 0.6667, 0.2128], ["Ga", 0.3333, 0.1667, 0.2128], ["Ga", 0.5, 0.5, 0.2128], ["Ga", 0.6667, 0.8333, 0.2128], ["Ga", 0.5, 0.0, 0.2128], ["Ga", 0.6667, 0.3333, 0.2128], ["Ga", 0.8333, 0.6667, 0.2128], ["Ga", 0.8333, 0.1667, 0.2128], ["N", 0.1667, 0.6667, 0.2259], ["N", 0.3333, 1.0, 0.2259], ["N", 0.1667, 0.1667, 0.2259], ["N", 0.3333, 0.5, 0.2259], ["N", 0.5, 0.8333, 0.2259], ["N", 0.5, 0.3333, 0.2259], ["N", 0.6667, 0.6667, 0.2259], ["N", 0.8333, 1.0, 0.2259], ["N", 0.6667, 0.1667, 0.2259], ["N", 0.8333, 0.5, 0.2259], ["N", 0.0, 0.8333, 0.2259], ["N", 1.0, 0.3333, 0.2259], ["H", 0.3333, 1.0, 0.2467], ["H", 0.1667, 0.1667, 0.2467], ["H", 0.3333, 0.5, 0.2467], ["H", 0.5, 0.8333, 0.2467], ["H", 0.6667, 0.6667, 0.2467], ["H", 0.6667, 0.1667, 0.2467], ["H", 0.8333, 0.5, 0.2467], ["H", 0.0, 0.8333, 0.2467], ["H", 1.0, 0.3333, 0.2467], ["O", 0.3545, 0.5111, 0.8686], ["O", 0.8598, 0.0585, 0.8457], ["O", 0.8278, 0.637, 0.6108], ["O", 0.2132, 0.6702, 0.8449], ["O", 0.944, 0.1251, 0.6643], ["O", 0.729, 0.4551, 0.859], ["O", 0.9826, 0.9694, 0.9608], ["O", 0.9836, 0.6957, 0.6634], ["O", 0.6552, 0.8298, 0.6115], ["Ta", 0.3013, 0.1709, 0.7359], ["O", 0.2789, 0.5016, 0.7383], ["Ta", 0.4354, 0.5342, 0.7561], ["O", 0.6546, 0.78, 0.8462], ["O", 0.4052, 0.2297, 0.8396], ["O", 0.9681, 0.9678, 0.6142], ["Ta", 0.6573, 0.3424, 0.7514], ["Ta", 0.0825, 0.9607, 0.7739], ["O", 0.6155, 0.6817, 0.7422], ["Ta", 0.1503, 0.015, 0.9348], ["O", 0.5128, 0.0323, 0.8257], ["O", 0.2755, 0.1333, 0.9627], ["Ba", 0.5445, 0.5205, 0.8354], ["O", 0.7945, 0.6928, 0.8112], ["O", 0.9079, 0.859, 0.7564], ["Ta", 0.4988, 0.8268, 0.6307], ["Ba", 0.212, 0.1054, 0.6564], ["O", 0.9962, 0.2404, 0.9714], ["Ba", 0.033, 0.2687, 0.715], ["O", 0.1581, 0.1566, 0.7608], ["Ba", 0.5993, 0.9427, 0.8742], ["Ta", 0.832, 0.994, 0.64], ["O", 0.4365, 0.3626, 0.7555], ["Ba", 0.329, 0.7781, 0.7967], ["O", 0.6796, 0.4112, 0.6579], ["O", 0.0979, 0.4709, 0.8933], ["Ta", 0.1874, 0.5038, 0.8598], ["O", 0.171, 0.8337, 0.9618], ["Ta", 0.5699, 0.2827, 0.6874], ["Ta", 0.8111, 0.8368, 0.9347], ["O", 0.4353, 0.3321, 0.6626], ["Ta", 0.4517, 0.148, 0.8123], ["O", 0.3665, 0.6663, 0.607], ["O", 0.6822, 0.3611, 0.9633], ["Ba", 0.3961, 0.5672, 0.9218], ["O", 0.5259, 0.5095, 0.6109], ["Ta", 0.3392, 0.8572, 0.9413], ["Ba", 0.0033, 0.6993, 0.8797], ["Ba", 0.8527, 0.3313, 0.6462], ["O", 0.0768, 0.7763, 0.7834], ["O", 0.2014, 0.3762, 0.6146], ["Ta", 0.6892, 0.3601, 0.891], ["O", 0.9558, 0.871, 0.8542], ["O", 0.4011, 0.8002, 0.9112], ["O", 0.8133, 0.6565, 0.9623], ["O", 0.9168, 0.5008, 0.8088], ["O", 0.1313, 0.8477, 0.614], ["O", 0.1132, 0.4397, 0.665], ["Ta", 0.9564, 0.7745, 0.6334], ["O", 0.1426, 0.1442, 0.9123], ["O", 0.8326, 0.1267, 0.613], ["O", 0.2073, 0.9762, 0.7394], ["O", 0.6468, 0.9352, 0.6573], ["O", 0.4886, 0.9916, 0.9613], ["Ta", 0.8943, 0.6301, 0.7912], ["O", 0.8541, 0.8416, 0.6567], ["Ta", 0.7074, 0.876, 0.7581], ["O", 0.7005, 0.2255, 0.6895], ["O", 0.7642, 0.9406, 0.7941], ["O", 0.793, 0.9599, 0.9127], ["O", 0.5472, 0.368, 0.9115], ["Ba", 0.9388, 0.2294, 0.9197], ["O", 0.0235, 0.9976, 0.8065], ["O", 0.0894, 0.3483, 0.8376], ["O", 0.4201, 0.1007, 0.6814], ["Ba", 0.8521, 0.2309, 0.8105], ["Ba", 0.8285, 0.6952, 0.7074], ["O", 0.6593, 0.3196, 0.6099], ["O", 0.6803, 0.6584, 0.9187], ["O", 0.7817, 0.2852, 0.7501], ["O", 0.712, 0.205, 0.8903], ["O", 0.4219, 0.5798, 0.7914], ["Ta", 0.831, 0.8897, 0.831], ["O", 0.3146, 0.6877, 0.9612], ["O", 0.0606, 0.5272, 0.6136], ["O", 0.9819, 0.8495, 0.9184], ["Ta", 0.5329, 0.3663, 0.6288], ["O", 0.4747, 0.9594, 0.6125], ["O", 0.821, 0.4905, 0.9151], ["Ta", 0.6686, 0.4971, 0.9422], ["O", 0.6885, 0.8324, 0.9631], ["O", 0.596, 0.2876, 0.7897], ["Ba", 0.1398, 0.1418, 0.8563], ["O", 0.5133, 0.4878, 0.9617], ["O", 0.3724, 0.2052, 0.6128], ["Ba", 0.5371, 0.9731, 0.708], ["O", 0.2711, 0.9569, 0.9171], ["O", 0.2918, 0.0322, 0.793], ["O", 0.7881, 0.5416, 0.7595], ["O", 0.5348, 0.8668, 0.7583], ["O", 0.2361, 0.2109, 0.7055], ["O", 0.6518, 0.4302, 0.7155], ["Ta", 0.2068, 0.5273, 0.6341], ["O", 0.493, 0.1851, 0.7323], ["O", 0.3577, 0.7005, 0.6554], ["O", 0.7882, 0.0048, 0.7308]]}, "definitions": "The barrier for holes is the channel's valence edge less the insulator's, and that for electrons is the insulator's conduction edge less the channel's. By our own rule, the glass's valence edge passes over one filled level for every 20 anions, which in oxides usually puts it 0.2 to 0.7 eV under the highest, and with nitrogen can put it further. Its conduction edge passes over up to as many empty levels that are spread over fewer than ten atoms.", "run_times": ["r²SCAN and HSE06 on the channel's crystal (4 atoms): 11 s on 16 vCPUs (Intel Xeon).", "melt, quench and vibrations of the glass with PET-MAD, 6 runs (96 atoms): 1,093 to 2,024 s each on 4 vCPUs (AMD EPYC, Intel Xeon).", "r²SCAN relaxation of the glass in the DFT code, 6 runs (96 atoms): 195 to 939 s each on 16 vCPUs (AMD EPYC, Intel Xeon).", "levels of the glass in the DFT code, once with HSE06 and twice with dielectric-dependent PBE0, 6 runs (96 atoms): 274 to 909 s each on 16 vCPUs (AMD EPYC, Intel Xeon).", "melt and quench of the insulator on the channel with PET-MAD, 10 runs (273 atoms): 999 to 2,348 s each on 16 vCPUs (AMD EPYC, Intel Xeon).", "r²SCAN relaxation of the stack in the DFT code, 10 runs (363 atoms): 420 to 956 s each on 16 vCPUs (AMD EPYC, Intel Xeon)."]}